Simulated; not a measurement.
{"formula": "La3Sb2Se", "space_group": "Fddd", "property": "Mössbauer parameters", "of": {"nucleus": "121Sb"}, "method": {"name": "r²SCAN+rVV10", "program": "dft", "known_error": "In our tests its isomer shifts missed 16 measured ones by 0.5 mm/s on average, and its quadrupole couplings missed 83 measured ones of various elements, three of them Sb's, by 10% in the median."}, "notes": ["The parameters are for atoms at rest. Velocities are for the γ ray of 37.13 keV. The coupling is eQVzz, for the ground level's tabulated quadrupole moment Q of −543 mb (Stone, IAEA, INDC(NDS)-0833, 2021). A site's number counts its element's sites in the structure's order.", "The isomer shift is against InSb, from the density at the nucleus by a straight line that is fitted to the measured shifts of 16 sites. In our tests that line put InSb itself at +0.47 mm/s, and not at zero. How well it ranks similar crystals hasn't been tested.", "Spin–orbit coupling is left out, which can move the gradients at and beside Sb. In our tests it moved some heavy elements' by next to nothing, and Bi's in Bi₂Se₃ by over half."], "caution": "Some of these results are doubtful; see the notes after them.", "structure": {"origin_choice": 2, "cell": {"a": 9.028, "b": 12.77, "c": 27.104}, "sites": [["La", "16e", 0.3684, 0.125, 0.125], ["La", "32h", 0.1222, 0.3725, 0.2096], ["Sb", "16g", 0.125, 0.125, 0.3757], ["Sb", "16g", 0.125, 0.125, 0.5425], ["Se", "16g", 0.125, 0.125, 0.0416]], "relaxed_in": "r²SCAN+rVV10", "starting_structure": "a calculated one from the Alexandria database"}, "values": {"sites": {"Sb1": {"isomer_shift_mm_per_s": 1.12, "quadrupole_coupling_mm_per_s": 0.66, "Vzz_1e21_V_per_m2": -1.5, "asymmetry": 0.34, "Vzz_axis": "at 53° to its shortest bond (to La)"}, "Sb2": {"isomer_shift_mm_per_s": 1.14, "quadrupole_coupling_mm_per_s": -0.49, "Vzz_1e21_V_per_m2": 1.11, "asymmetry": 0.05, "Vzz_axis": "at 51° to its shortest bond (to La)"}}, "mean_isomer_shift_mm_per_s": 1.13}, "ground_state": {"method": "r²SCAN+rVV10", "program": "dft", "energy_above_hull_meV_per_atom": 0, "magnetic_order": "none"}, "notes_on_the_results": {"notes": ["At Sb1, a coarser mesh of k-points changes the quadrupole coupling by 0.12 mm/s.", "At Sb2, a coarser mesh of k-points changes the quadrupole coupling by 0.09 mm/s.", "By Löwdin's projections, Sb1's valence shell holds 1.52 s and 3.89 p electrons, of which the p orbital along the axis of Vzz holds 1.29 electrons, and the two across it 1.30 each on average; Sb2's valence shell holds 1.52 s and 3.88 p electrons, of which the p orbital along the axis of Vzz holds 1.30 electrons, and the two across it 1.29 each on average. These counts move charge from anions to cations, so they compare only between sites with like neighbours, and to about 0.03 electron. In our tests an imbalance of under 0.2 electron followed the gradient poorly. In a few test crystals an s electron was worth about −19 mm/s of shift, and a p electron +1."]}, "run_times": {"this_property": ["r²SCAN+rVV10 single point with electric field gradients, 2 runs (24 atoms): 41 s (256 k-points) and 47 s (135 k-points) on 16 vCPUs.", "r²SCAN+rVV10 single point (24 atoms, 135 k-points): 80 s on 16 vCPUs (Intel Xeon).", "Together these used 45 vCPU-minutes."]}}